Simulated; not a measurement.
{"formula": "Zr6FeSb2", "space_group": "P-62m", "property": "surface energy and work function", "of": {"face": "(1 0 -1 0)", "termination": "Zr, with Sb at 0.48 Å beneath it as cut"}, "method": {"name": "r²SCAN on a slab", "program": "dft", "known_error": "In our r²SCAN tests on four faces of Fe and Ni, work functions were 0.25 to 1.0 eV too low, and Fe's mean surface energy matched measurement; other magnets' are untested."}, "notes": ["The slab was started in the crystal's magnetic order, and no other was tried at the face.", "The surface stress is rough: in our test on one face of a metal, it went from 0.8 to 1.9 N/m with the mesh and the thickness.", "The moments are sizes, for each element's outermost atoms, however deep those lie. Each is within a sphere whose radius is about 0.4 of its atom's shortest bond, so a change in that bond at the face changes the value by that alone.", "The cut breaks 20.9 Zr–Sb (3.00 to 3.02 Å) and 13.9 Zr–Zr (3.33 Å) bonds per nm², for the two new faces together.", "The slab is bare and stoichiometric. A learned potential (PET-OMat) chose its cut and starting positions, from which r²SCAN relaxed it. A reconstruction may have been missed, and no other thickness was tried.", "The values leave out spin–orbit coupling.", "The remaining notes are on the crystal's structure and ground state.", "r²SCAN can give a metal moments that are too large, or that the real one lacks, and can choose the wrong order."], "structure": {"cell": {"a": 7.773, "c": 3.699}, "sites": [["Zr", "3f", 0.4039, 0, 0], ["Zr", "3g", 0.7605, 0, 0.5], ["Fe", "1a", 0, 0, 0], ["Sb", "2d", "1/3", "2/3", 0.5]], "relaxed_in": "r²SCAN", "starting_structure": "a calculated one from the Materials Project", "slab": {"atoms": 18, "thickness_A": 13.5, "surface_cell": {"a": 3.7, "b": 7.77, "gamma": 90.0}}}, "values": {"surface_energy_J_per_m2": 1.44, "work_function_eV": 3.73, "tensile_surface_stress_averaged_over_directions_N_per_m": -0.3, "outer_atoms_move_out_from_slab_middle_A": {"Zr": -0.35}, "moment_within_spheres_of_topmost_atoms_μB": {"Fe": 1.34}, "their_moment_within_spheres_in_the_crystal_μB": {"Fe": 2.03}}, "ground_state": {"method": "r²SCAN", "program": "dft", "energy_above_hull_meV_per_atom": 0, "magnetic_order": "antiferromagnetic"}, "run_times": {"this_property": ["The learned potential PET-OMat, first guess at the structure, which DFT may not use (18 atoms): 11 s on 4 vCPUs (AMD EPYC).", "The learned potential PET-OMat, screening and relaxations of candidate slabs, 3 runs (at most 96 atoms): from 47 s (1 face) to 3.1 min (8 faces) on 16 vCPUs (AMD EPYC), summing to 6.5 min.", "r²SCAN relaxation in a fixed cell, 3 runs (spin-polarised, cell with vacuum): from 1.7 min (18 atoms, 50 k-points, 5 steps) to 12 min (54 atoms, 15 k-points, 10 steps) on 16 vCPUs (AMD EPYC), summing to 16 min.", "r²SCAN single point, 5 runs (spin-polarised): from 82 s (18 atoms, 630 k-points) to 3.5 min (36 atoms, 75 k-points, cell with vacuum) on 16 vCPUs (AMD EPYC), summing to 10 min.", "r²SCAN relaxation in a fixed cell (54 atoms, 15 k-points, spin-polarised, cell with vacuum, 8 steps): 9.9 min on 16 vCPUs (AMD EPYC).", "r²SCAN single point, 2 runs (54 atoms, 35 k-points, spin-polarised, cell with vacuum): 5.9 to 6.8 min each on 16 vCPUs (AMD EPYC).", "Together these used 15 vCPU-hours.", "These runs were for 4 cuts of its faces together."]}}